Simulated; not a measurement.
{"formula": "LiCu3TiS4", "space_group": "P-43m", "property": "relaxed structure and ground state", "method": {"name": "BLYP", "program": "dft", "in_general": "The crystal is relaxed with density functional theory in a plane-wave PAW code, using BLYP, a GGA functional, with spin. DFT starts from a learned potential's guess (PET-MAD or PET-OMat) where that lies near the starting structure, and from the starting structure too where the guess goes far. A few collinear magnetic orders are tried wherever a moment survives, and the relaxation keeps the starting symmetry unless such an order lowers it. All this is at 0 K, for perfectly ordered crystals, without zero-point energy, spin–orbit coupling, a Hubbard U or long-range dispersion forces."}, "structure": {"cell": {"a": 5.631}, "sites": [["Li", "1a", 0, 0, 0], ["Cu", "3c", 0, 0.5, 0.5], ["Ti", "1b", 0.5, 0.5, 0.5], ["S", "4e", 0.2629, 0.2629, 0.2629]], "relaxed_in": "BLYP", "starting_structure": "a calculated one, made by putting other elements into a structure from the Materials Project or the Crystallography Open Database and relaxing it with the learned potential PET-OMat", "before_relaxation": {"space_group": "P-43m", "cell": {"a": 5.496}, "sites": [["Li", "1a", 0, 0, 0], ["Cu", "3c", 0, 0.5, 0.5], ["Ti", "1b", 0.5, 0.5, 0.5], ["S", "4e", 0.2599, 0.2599, 0.2599]]}}, "values": {"volume_Å3_per_atom": 19.84, "density_g_per_cm3": 3.47, "formation_energy_eV_per_atom": -0.926, "band_gap_eV": 1.5, "least_direct_gap_eV": 1.84, "magnetic_order": "none"}, "notes_on_the_results": {"notes": ["Relaxed LiCu₃TiS₄: space group P-43m, 9 atoms in the primitive cell, 19.84 Å³ per atom, 3.47 g/cm³", "Neighbours: Li has 4 S at 2.56 Å [LiS₄ tetrahedron]. Cu has 4 S at 2.40 Å and 2 Ti at 2.82 Å [CuS₄ tetrahedron, angles 104 to 112°]. Ti has 4 S at 2.31 Å and 6 Cu at 2.82 Å [TiS₄ tetrahedron]. S has 1 Ti at 2.31 Å, 3 Cu at 2.40 Å and 1 Li at 2.56 Å. The shortest Li–Cu distance is 3.98 Å and Cu–Cu 3.98 Å.", "Formation energy: −0.926 eV per atom, from bcc Li (space group Im-3m), fcc Cu (space group Fm-3m), hcp Ti (space group P6_3/mmc) and orthorhombic S₈ (space group Fddd).", "Magnetism: no moments survive from a start with parallel spins.", "Band gap (BLYP): 1.50 eV, indirect, from R to X. The least direct gap is 1.84 eV, at a point near k = (0.5, 0.5, 0.29). Here k is in the reciprocal axes of the conventional cell."]}, "run_times": {"this_calculation": ["The learned potential PET-MAD, first guess at the structure, which DFT may not use (9 atoms): 12 s on 4 vCPUs (AMD EPYC).", "BLYP single point, 2 runs (9 atoms): 10 s (54 k-points, spin-polarised) and 11 s (256 k-points) on 4 vCPUs (Intel Xeon).", "BLYP relaxation (9 atoms, 54 k-points, 5 steps): 10 s on 4 vCPUs (Intel Xeon).", "BLYP single point with band energies, 3 runs (9 atoms, 54 k-points): from 6 s (bands at 14 k-points) to 13 s (bands at 33 k-points) on 4 vCPUs (Intel Xeon), summing to 31 s.", "Together these used 4.9 vCPU-minutes."]}}